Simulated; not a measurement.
{"formula": "CuV2S4", "space_group": "C2/m", "property": "relaxed structure and ground state", "method": {"name": "r²SCAN0", "program": "dft", "in_general": "The crystal is relaxed with density functional theory in a plane-wave PAW code, using r²SCAN0, a hybrid of r²SCAN with a quarter of exact exchange, with spin. DFT starts from a learned potential's guess (PET-MAD or PET-OMat) where that lies near the starting structure, and from the starting structure too where the guess goes far. A few collinear magnetic orders are tried wherever a moment survives, and the relaxation keeps the starting symmetry unless such an order lowers it. All this is at 0 K, for perfectly ordered crystals, without zero-point energy, spin–orbit coupling, a Hubbard U or long-range dispersion forces. Here r²SCAN relaxes each crystal first and searches its magnetic orders. r²SCAN0 then relaxes it again on a coarser k-mesh, and its energy is corrected to the usual mesh by the change that r²SCAN shows between the two. In HSE06, where we tested it, that leaves an error of about 2 meV per atom in an insulator, and up to 20 in a metal. Where both functionals give a crystal no moments and a gap of over 0.15 eV, and r²SCAN shows that the coarser mesh displaces its structure, that is corrected in the same way."}, "caution": "Some of these results are doubtful; see the notes after them.", "structure": {"cell": {"a": 12.518, "b": 6.847, "c": 7.088, "beta": 124.25}, "sites": [["Cu", "4i", 0.3768, 0, 0.6262], ["V", "2a", 0, 0, 0], ["V", "2c", 0, 0, 0.5], ["V", "4e", 0.25, 0.25, 0], ["S", "4i", 0.235, 0, 0.7433], ["S", "4i", 0.2366, 0, 0.2272], ["S", "8j", 0.0138, 0.2443, 0.7642]], "relaxed_in": "r²SCAN0", "starting_structure": "a calculated one from the Materials Project", "before_relaxation": {"space_group": "Fd-3m", "origin_choice": 2, "cell": {"a": 9.872}, "sites": [["Cu", "8a", 0.125, 0.125, 0.125], ["V", "16d", 0.5, 0.5, 0.5], ["S", "32e", 0.2561, 0.2561, 0.2561]]}}, "values": {"volume_Å3_per_atom": 17.93, "density_g_per_cm3": 3.89, "formation_energy_eV_per_atom": -1.236, "band_gap_eV": 1.06, "magnetic_order": "ferrimagnetic", "net_spin_moment_μB_per_formula_unit": 3.0, "largest_atomic_spin_moment_μB": 1.75}, "notes_on_the_results": {"notes": ["Relaxed CuV₂S₄: space group C2/m, which is within 0.1 Å of space group Imma, 14 atoms in the primitive cell, 17.93 Å³ per atom, 3.89 g/cm³", "The crystal began in space group Fd-3m with 14 atoms in the primitive cell, and lost some of that symmetry.", "Neighbours: Cu has 4 S (2 at 2.25, 1 at 2.34 and 1 at 2.35 Å) [CuS₄ tetrahedron, angles 102 to 113°]. V1, V2 and V3 have 6 S at 2.42 to 2.45 Å [VS₆ octahedron, angles 85 to 95°]. S1, S2 and S3 have 1 Cu at 2.25 to 2.35 Å and 3 V at 2.42 to 2.45 Å. The shortest V–V distance is 3.42 Å.", "Formation energy: −1.236 eV per atom, from fcc Cu (space group Fm-3m), bcc V (space group Im-3m, ferromagnetic in the lowest state that our search found in r²SCAN0, unlike the real metal) and orthorhombic S₈ (space group Fddd).", "Magnetism: ferrimagnetic, with a net moment of 3.00 μB per formula unit (μ₀M = 0.279 T). Spins are parallel out to 3.58 Å, and opposed in all of the Cu–V2 pairs at 4.06 Å and in all of the Cu–V1 pairs at 4.06 Å. The moments within atomic spheres, whose radii are about 0.4 of each atom's shortest bond and so grow with it, are Cu −0.53, V3 1.75, V2 1.75, V1 1.74, S3 −0.13, S2 −0.06, S1 −0.06 μB. r²SCAN searched the magnetic orders from six collinear starts, and its best whose large V spins aren't parallel was then relaxed in r²SCAN0 too. In r²SCAN0 that lies 49 meV per Cu or V atom above the ferrimagnet that is given here. Only one of the two has a gap, so they may differ in the state of their orbitals and not just in the coupling of their spins. r²SCAN ranked the orders without a gap, which changes the couplings, so an order that wasn't tried in r²SCAN0 may lie lower. Their moments differ in size, with 1.74 μB on an atom of V for parallel spins and 1.02 for opposed, so they may differ in their spin state too. So that difference isn't given as the energy between orders. In r²SCAN itself, the best order with opposed spins lies 12.9 meV per V above parallel spins.", "The d or f electrons can settle in several states. Started from orbitals that a U had ordered, they end 44 meV per atom lower than from the usual start, before r²SCAN0 moves any atom, and that state is given. The U itself isn't in the result.", "r²SCAN0 began from r²SCAN's result, and ran on a coarser k-mesh. r²SCAN makes this crystal a metal, unlike r²SCAN0, so it can't correct the energy for that mesh, which may leave it off by a few meV per atom.", "r²SCAN had relaxed the crystal to 17.10 Å³ per atom.", "In our tests HSE06 gave gaps of over 1 eV to several magnetic chalcogenides of V to Ni that may really be metals. So this one's gap may be false too, and its energy and structure are less sure than usual.", "Band gap (r²SCAN0): 1.06 eV on the run's own k-mesh. The search for edges between its points didn't find this state of the orbitals again, so the gap may be smaller."], "on_the_method": {"caveats": ["In our tests HSE06 gave gaps of over 1 eV to several magnetic chalcogenides of V to Ni that may really be metals. So this one's gap may be false too, and its energy and structure are less sure than usual.", "The search for edges between its points didn't find this state of the orbitals again, so the gap may be smaller."]}}, "run_times": {"this_calculation": ["r²SCAN single point, 8 runs (14 atoms): from 6 s (5×5×5 k-mesh, light settings) to 27 s (4×4×4 k-mesh, spin-polarised) on 4 vCPUs, summing to 2.0 min.", "r²SCAN single point, 6 runs (spin-polarised): from 18 s (14 atoms, 7×7×7 k-mesh) to 43 s (14 atoms, 384 k-points) on 16 vCPUs, summing to 3.0 min.", "r²SCAN relaxation, 2 runs (14 atoms, 6×6×6 k-mesh, spin-polarised, 5 steps): 16 to 28 s each on 16 vCPUs.", "r²SCAN+U single point (14 atoms, 4×4×4 k-mesh, spin-polarised): 33 s on 4 vCPUs (Intel Xeon).", "r²SCAN+U search for the lowest filling of the orbitals, 2 runs (14 atoms, 16 k-points, spin-polarised, light settings): 33 s to 2.9 min each on 4 vCPUs (Intel Xeon).", "r²SCAN+U single point, 15 runs (14 atoms): from 12 s (5×5×5 k-mesh, light settings) to 2.9 min (7×7×7 k-mesh, spin-polarised) on 4 vCPUs (Intel Xeon), summing to 15 min.", "r²SCAN+U single point, 4 runs (28 atoms, spin-polarised): from 35 s (64 k-points, light settings) to 8.6 min (216 k-points) on 16 vCPUs (AMD EPYC), summing to 15 min.", "r²SCAN0 single point, 2 runs (14 atoms, 4×4×4 k-mesh, spin-polarised): 69 s to 5.8 min each on 16 vCPUs (Intel Xeon).", "PBEsol+U single point (14 atoms, 16 k-points, spin-polarised): 12 s on 4 vCPUs (Intel Xeon).", "PBEsol+U search for the lowest filling of the orbitals, 3 runs (14 atoms, 16 k-points, spin-polarised, light settings): 2.3 to 8.2 min each on 4 vCPUs, summing to 14 min.", "PBEsol+U single point, 15 runs (14 atoms, 16 k-points, spin-polarised): 10 to 32 s each on 4 vCPUs, summing to 4.9 min.", "r²SCAN0 single point, 3 runs (14 atoms, 4×4×4 k-mesh, spin-polarised): 13 to 24 min each on 16 vCPUs, summing to 52 min.", "r²SCAN0 relaxation, 2 runs (14 atoms, 4×4×4 k-mesh, spin-polarised): 49 min (6 steps) and 59 min (8 steps) on 16 vCPUs (AMD EPYC).", "r²SCAN single point with band energies, 2 runs (14 atoms, 384 k-points, spin-polarised): 72 s (bands at 5 k-points) and 2.5 min (bands at 246 k-points) on 16 vCPUs (Intel Xeon).", "r²SCAN0 single point with band energies, 6 runs (14 atoms, 4×4×4 k-mesh, spin-polarised): from 2.6 min to 7.8 min (both of those: bands at 11 k-points) on 16 vCPUs, summing to 26 min.", "r²SCAN0 single point, with its SCF unconverged, 2 runs (14 atoms, 4×4×4 k-mesh, spin-polarised): 2.4 to 4.3 min each on 16 vCPUs (AMD EPYC).", "Together these used 62 vCPU-hours."]}}